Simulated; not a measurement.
{"formula": "Gd2Te4O11", "space_group": "C2/c", "property": "effective masses", "method": {"name": "r²SCAN without spin–orbit coupling or phonons, as the bare bands' conductivity masses, averaged over each edge's carriers at 300 K", "program": "The DFT code and BoltzTraP2 26.3.1", "known_error": "We have no test on magnets, whose masses depend strongly on the functional."}, "notes": ["A carrier's mass is the harmonic mean over directions.", "The distance to the next band is the least at one k-point, among the states within 0.1 eV of the edge.", "Spin–orbit coupling on its heavy atoms can change the masses markedly.", "The moments are held in their order, which a real crystal may have lost at 300 K. Another order, even of nearly the same energy, can halve or double a heavy mass.", "Coordinates of k are in the reciprocal axes of the conventional cell.", "The remaining notes are on the crystal's structure and ground state.", "The gap in r²SCAN is typically 20 to 30% too narrow, by our tests.", "r²SCAN can choose the wrong magnetic order, or give one to a crystal that really has none."], "values": {"electron_mass_mₑ": 2.4, "electron_masses_by_direction_mₑ": {"at 14° from c": 1.4, "along b": 3.0, "at 14° from the normal to the bc plane": 4.3}, "electron_density_of_states_mass_mₑ": 4.0, "effective_density_of_conduction_states_at_300_K_per_cm3": 2e+20, "conduction_bottom_at": "near k = (0, 0.57, 0)", "distance_to_the_next_conduction_band_of_its_spin_eV": 0.0, "hole_mass_mₑ": 2.3, "hole_masses_by_direction_mₑ": {"at 6° from the normal to the ab plane": 1.1, "along b": 4.0, "at 6° from a": 5.7}, "hole_density_of_states_mass_mₑ": 2.5, "effective_density_of_valence_states_at_300_K_per_cm3": 1e+20, "valence_top_at": "Γ", "distance_to_the_next_valence_band_of_its_spin_eV": 0.15}, "structure": {"cell": {"a": 12.508, "b": 5.176, "c": 16.238, "beta": 105.54}, "sites": [["Gd", "8f", 0.1184, 0.2477, 0.0369], ["Te", "8f", 0.1202, 0.2223, 0.6993], ["Te", "8f", 0.1298, 0.2196, 0.3738], ["O", "4e", 0, 0.6515, 0.25], ["O", "8f", 0.0244, 0.0854, 0.5976], ["O", "8f", 0.0716, 0.3866, 0.4546], ["O", "8f", 0.1462, 0.4462, 0.1683], ["O", "8f", 0.2076, 0.0428, 0.9453], ["O", "8f", 0.2472, 0.0658, 0.6267]], "relaxed_in": "r²SCAN", "starting_structure": "a measured one from the Crystallography Open Database"}, "ground_state": {"method": "r²SCAN", "program": "dft", "energy_above_hull_meV_per_atom": 0, "magnetic_order": "antiferromagnetic"}, "run_times": {"this_property": ["r²SCAN single point with band energies, 9 runs (34 atoms, 98 k-points, spin-polarised): from 66 s (bands at 1 k-point) to 7.6 min (bands at 102 k-points) on 16 vCPUs, summing to 38 min.", "BoltzTraP2, band interpolation and Boltzmann transport (34 atoms, 20 bands, 627 irreducible k-points): 24 s on 4 vCPUs (Intel Xeon).", "Together these used 10 vCPU-hours."]}}